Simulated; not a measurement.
{"formula": "CsPb2MnCl8", "space_group": "P-1", "property": "effective masses", "method": {"name": "r²SCAN+U+rVV10 without spin–orbit coupling or phonons, as the bare bands' conductivity masses, averaged over each edge's carriers at 300 K", "program": "The DFT code and BoltzTraP2 26.3.1"}, "notes": ["A carrier's mass is the harmonic mean over directions.", "The distance to the next band is the least at one k-point, among the states within 0.1 eV of the edge.", "The moments are held in their order, which a real crystal may have lost at 300 K. Another order, even of nearly the same energy, can halve or double a heavy mass.", "Values are capped at 50 mₑ. A heavier mass is only rough, and the interpolation's noise can make it far too light.", "These masses can depend strongly on the U, and with the same U two codes differed by a quarter in one of our tests. Real carriers in such a crystal may hop as small polarons, which are left out.", "The remaining notes are on the crystal's structure and ground state.", "In our tests on five chlorides and bromides, the gap in r²SCAN with a U was up to 1.5 eV too narrow.", "r²SCAN+U+rVV10 can choose the wrong magnetic order, or give one to a crystal that really has none."], "caution": "Some of these results are doubtful; see the notes after them.", "structure": {"cell": {"a": 6.544, "b": 6.564, "c": 8.525, "alpha": 110.08, "beta": 89.42, "gamma": 91.87}, "sites": [["Cs", "1a", 0, 0, 0], ["Pb", "2i", 0.4567, 0.4471, 0.7397], ["Mn", "1g", 0, 0.5, 0.5], ["Cl", "2i", 0.0379, 0.4129, 0.7765], ["Cl", "2i", 0.2439, 0.2487, 0.3791], ["Cl", "2i", 0.2507, 0.7695, 0.5997], ["Cl", "2i", 0.4858, 0.7779, 0.041]], "relaxed_in": "r²SCAN+U+rVV10 (U = 1.7 eV on Mn)", "starting_structure": "a calculated one from the Alexandria database"}, "values": {"electron_mass_mₑ": 39, "electron_masses_by_direction_mₑ": {"at 15° from [110]": 19, "at 11° from [1−1−1]": "over 50", "at 7° from [1−11]": "over 50"}, "electron_density_of_states_mass_mₑ": 11, "effective_density_of_conduction_states_at_300_K_per_cm3": 9.1e+20, "distance_to_the_next_conduction_band_of_its_spin_eV": 2.4, "hole_mass_mₑ": 23, "hole_masses_by_direction_mₑ": {"at 10° from [01−1]": 10, "at 20° from [1−1−1]": "over 50", "at 23° from [111]": "over 50"}, "hole_density_of_states_mass_mₑ": 10, "effective_density_of_valence_states_at_300_K_per_cm3": 8.3e+20, "distance_to_the_next_valence_band_of_its_spin_eV": 0.09}, "ground_state": {"method": "r²SCAN+U+rVV10", "program": "dft", "energy_above_hull_meV_per_atom": 40, "magnetic_order": "antiferromagnetic"}, "notes_on_the_results": {"notes": ["Electrons: 18.6 mₑ at 15° from [110], 63 at 11° from [1−1−1] and 150 at 7° from [1−11], with a harmonic mean of 39.2. Their density-of-states mass, with all bands and valleys, is 10.9 mₑ. At the edge's own wavevector, the next band of its spin lies 2.44 eV higher. Among the states within 0.1 eV of the edge, that vertical distance falls to about 2.40 eV.", "Holes: 10.1 mₑ at 10° from [01−1], 52 at 20° from [1−1−1] and 76 at 23° from [111], with a harmonic mean of 22.9. Their density-of-states mass, with all bands and valleys, is 10.3 mₑ. At the edge's own wavevector, the next band of its spin lies 0.33 eV lower. Among the states within 0.1 eV of the edge, that vertical distance falls to about 0.09 eV.", "The gap of these bands, 1.04 eV, is well under HSE06's, 2.05, but HSE06 can overstate the gaps of such compounds, so either may be the nearer.", "The magnetic cell is twice as large as the crystal's primitive cell. That folds the bands, so the next band can be the same one, brought from another wavevector."], "on_the_method": {"known_error": "We have no test on magnets or on bands as narrow as its electrons' and holes', whose masses depend strongly on the functional and the U, and whose real carriers often hop as small polarons."}}, "run_times": {"this_property": ["r²SCAN+U+rVV10 single point with band energies, 4 runs (24 atoms, 60 k-points, spin-polarised): from 71 s (bands at 50 k-points) to 4.6 min (bands at 257 k-points) on 16 vCPUs (Intel Xeon), summing to 13 min.", "BoltzTraP2, band interpolation and Boltzmann transport (24 atoms, 10 bands, 267 irreducible k-points): 4 s on 4 vCPUs (Intel Xeon).", "Together these used 3.4 vCPU-hours."]}}